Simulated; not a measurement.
{"formula": "Ag2AsCl5", "space_group": "P1", "property": "refractive index and optical absorption", "method": {"name": "r²SCAN+rVV10 by independent particles, moved to HSE06's gap, without excitons, local fields, phonons or spin–orbit coupling", "program": "dft", "known_error": "In our tests on 54 crystals with direct gaps over 1.2 eV, it missed the refractive index measured below the gap by 3% on average, while Abbe numbers were about a quarter too high, and absorption near the edge was often only half the measured."}, "notes": ["Local fields would lower the index and the absorption most for light polarised perpendicular to its layers. In our tests on four layered semiconductors, that index less the one within the layers was 0.2 to 0.6 too high, so a large birefringence may be half the real one, and a small one many times too small or of the wrong sign.", "The onsets share the error of HSE06's gap. In our tests on 80 compounds of Cu or Ag, HSE06 missed the measured gap by 0.35 eV on average, and was usually too narrow.", "Coordinates of k are in the reciprocal axes of the conventional cell.", "The remaining notes are on the crystal's structure and ground state.", "r²SCAN+rVV10 puts Cu's and Ag's filled d levels too high, so such a compound's gap is typically 1 to 2 eV too narrow, and can close."], "caution": "Some of these results are doubtful; see the notes after them.", "structure": {"cell": {"a": 4.001, "b": 6.086, "c": 8.65, "alpha": 72.06, "beta": 80.05, "gamma": 78.49}, "sites": [["Ag", "1a", 0, 0, 0], ["Ag", "1a", 0.0395, 0.4478, 1.0703], ["As", "1a", 0.3711, 0.2843, 0.5031], ["Cl", "1a", -0.0229, 0.581, 0.3854], ["Cl", "1a", 0.075, -0.0076, 0.5919], ["Cl", "1a", 0.5636, 0.7452, 0.9413], ["Cl", "1a", 0.2975, 0.3704, 0.744], ["Cl", "1a", 0.5188, 0.1421, 0.1944]], "relaxed_in": "r²SCAN+rVV10", "starting_structure": "a calculated one from the Alexandria database"}, "values": {"refractive_index_at_long_wavelengths": 2.05, "electronic_permittivity": 4.18, "refractive_index_at_589_nm": 2.12, "refractive_index_at_589_nm_by_polarisation": {"at 44° from a": 2.05, "at 47° from a": 2.1, "at 17° from c": 2.2}, "birefringence_at_long_wavelengths": 0.113, "birefringence_at_589_nm": 0.149, "abbe_number": 19, "onset_of_direct_absorption_at_1_per_μm_eV": 3.63, "onset_above_band_gap_eV": 0.61, "onset_of_direct_absorption_at_10_per_μm_eV": 4.04, "direct_absorption_at_589_nm_per_μm": 0, "efficiency_of_an_ideal_solar_cell_0.5_μm_thick_by_direct_absorption_percent": 1.3}, "ground_state": {"method": "r²SCAN+rVV10", "program": "dft", "energy_above_hull_meV_per_atom": 60, "magnetic_order": "none"}, "notes_on_the_results": {"notes": ["Every transition is moved up by 0.92 eV, which makes the least direct gap 3.08 eV, as in HSE06. The band gap in HSE06 is 3.02 eV, and without phonons nothing is absorbed between the two.", "The transition across r²SCAN+rVV10's least direct gap, at a point near k = (−0.01, 0.08, 0.36), is weak: its Kane energy 2|p|²/m is 0.01 eV, as a mean over polarisations. The first transition at that point whose mean Kane energy is 1 eV or more lies 2.77 eV higher.", "Direct absorption that is under 1 per μm, but can still matter in a thick piece, begins at the least direct gap of 3.08 eV.", "Some polarisation reaches 1 per μm at 3.52 eV, and at 3.67 eV all of them do, a spread of 0.15 eV. The first polarisation lies at 25° from c and the last at 37° from b, 74° apart.", "Up to 10 eV, the mean ε₂, smoothed by 0.1 eV, has peaks of 3.5 at 4.6 eV, 4.4 at 6.3 eV, 4.2 at 7.5 eV and 4.4 at 9.5 eV.", "Sunlight (AM1.5G) offers 1.8 mA/cm² above the band gap of 3.02 eV, of which a film 500 nm thick on a mirror, with no reflection at its front, absorbs 0.5 by direct transitions. With only the radiative loss of a perfect absorber with that gap, a film's efficiency would be 1.3%.", "Spin–orbit coupling, which is left out, narrows the band gap by 0.06 eV, and may move the onsets by as much.", "The remaining notes are on the crystal's structure and ground state.", "The crystal's relaxation moved far from the starting structure."]}, "run_times": {"this_property": ["HSE06 single point with band energies (8 atoms, 64 k-points, bands at 3 k-points): 26 s on 16 vCPUs (Intel Xeon).", "r²SCAN+rVV10 single point with independent-particle optics (8 atoms, 96 k-points, 48-point k-mesh for the optics, 81 bands, k·p interpolation between the k-points): 61 s on 4 vCPUs (Intel Xeon).", "r²SCAN+rVV10 single point with independent-particle optics (8 atoms, 96 k-points, 1 k-point for the optics, 15 empty bands): 54 s on 4 vCPUs (Intel Xeon).", "Together these used 15 vCPU-minutes."]}}